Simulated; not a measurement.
{"material": "amorphous In₆₅Zn₃₅ oxide", "family": "amorphous oxide semiconductors", "design": {"base": "Zn", "second": "In", "second_percent": 65, "third": null, "third_percent": 0, "fourth": null, "fourth_percent": 0}, "nominal_atomic_percent": {"In": 27.96, "O": 56.99, "Zn": 15.05}, "method": "One cell of this glass, which learned potentials quenched from the melt and DFT then relaxed. One cell's values scatter about the glass's. Springs kept the hot anions from pairing. So fast a quench leaves more disorder than a real glass has, and the composition may really crystallise or unmix. VASP then calculated the cells in r²SCAN+rVV10 at one k-point, without spin. A learned potential proposes how the ions follow a strain or a field, and directions in which it slides are pinned. That can leave one cell's modulus a fifth too high. The moduli are Voigt's averages, an upper bound. Neighbours are counted within 1.32 times the cation's usual distance to its three nearest anions, and their means are over the cations. The mean bond length averages each kind of bond's median. The formation energy is from the elements' crystals and molecules, with no correction. The electrons' responses are plain r²SCAN's. The spectrum is of independent electrons on a finer mesh, with the empty bands raised by HSE06's shift. Tauc's line is fitted where α is 30,000 to 200,000 per cm, and no gap is given where it ends well below the cells' lowest transitions. The index is at 633 nm, from ε∞ in a finite field, with that spectrum's dispersion.", "check_against_measurements": {"summary": "Against measurements on dense films and bulk glasses of oxides and oxynitrides, this method's mean error, and its root-mean-square error in a change, were: density 1% low and 5% (45 cases); Young's modulus 18% low and 21% (29 cases); index 1% high and 3% (34 cases); dielectric constant κ 3% low and 37% (76 cases); Tauc gap 13% low and 23% (31 cases, and 1 with no value). Over amorphous materials of all sorts, they were 1% high and 2% for 50 bond lengths, and 1% high and 13% for 53 coordination numbers. No formation energy or thermal conductivity was compared.", "properties": {"density": {"bar": "met", "least_change_taken_as_resolved": "12%"}, "Young's modulus": {"bar": "missed, with an error in a change of 21% (23% among films), against a bar of 11% and 64% for predicting no change", "least_change_taken_as_resolved": "26%"}, "refractive index": {"bar": "missed, with an error in a change of 4.1% among films, against a bar of 3.5% and 19% for predicting no change", "least_change_taken_as_resolved": "7%"}, "dielectric constant κ": {"bar": "missed, with an error in a change of 37% (45% among films), against a bar of 15% and 90% for predicting no change", "least_change_taken_as_resolved": "57%"}, "mean bond length": {"bar": "missed, with an error in a change of 2.7% among films, against a bar of 2% and 22% for predicting no change", "least_change_taken_as_resolved": "4%"}, "mean coordination number": {"bar": "missed, with an error in a change of 13% (15% among films), against a bar of 10% and 69% for predicting no change", "least_change_taken_as_resolved": "17%"}}}, "atoms_in_the_cell": {"In": 28, "O": 57, "Zn": 15}, "density_g_per_cm3": 6.574, "youngs_modulus_gpa": 110.807, "mean_coordination": 5.233, "mean_bond_length_angstrom": 2.117, "formation_energy_ev_per_atom": -1.691, "static_dielectric_constant": 14.205, "bulk_modulus_gpa": 121.402, "shear_modulus_gpa": 41.104, "hse06_gap_between_levels_at_gamma_ev": 2.068, "failures": [], "structure_from_the_learned_potential": {"cubic_cell_side_angstrom": 10.907, "positions_angstrom": {"In": [[2.612, 5.409, 9.488], [7.715, 3.27, 6.477], [10.427, 7.744, 8.317], [4.559, 2.615, 3.927], [5.358, 8.426, 5.372], [9.348, 3.262, 3.653], [7.484, 0.211, 5.1], [4.737, 1.197, 6.911], [7.939, 8.815, 0.053], [3.831, 4.448, 6.503], [4.225, 8.007, 0.497], [10.502, 9.103, 5.315], [10.786, 5.373, 0.504], [2.619, 1.734, 9.377], [5.153, 10.449, 9.698], [0.324, 6.112, 3.408], [5.806, 5.21, 0.987], [8.603, 6.978, 2.597], [2.312, 0.187, 1.372], [10.533, 1.367, 6.438], [1.886, 0.549, 4.248], [9.646, 10.785, 2.309], [3.51, 5.766, 3.296], [8.324, 6.804, 5.936], [10.43, 3.112, 9.114], [0.533, 8.506, 0.163], [5.427, 3.552, 9.104], [2.124, 9.602, 7.551]], "O": [[9.917, 9.971, 0.3], [9.63, 5.992, 7.448], [4.454, 8.489, 9.411], [4.565, 6.192, 5.274], [0.871, 8.029, 6.69], [0.032, 4.523, 4.674], [0.976, 10.608, 6.0], [2.516, 2.124, 2.564], [3.679, 2.856, 7.925], [3.38, 10.363, 3.087], [1.949, 5.352, 7.184], [1.596, 4.88, 2.12], [9.276, 4.391, 10.363], [5.26, 4.574, 2.899], [10.622, 7.192, 1.598], [8.244, 9.047, 2.109], [2.379, 8.925, 0.942], [9.453, 4.996, 2.358], [0.233, 1.933, 4.488], [3.956, 0.66, 0.069], [3.653, 8.357, 6.652], [5.621, 1.643, 2.473], [7.232, 9.996, 9.376], [9.32, 10.524, 4.39], [7.006, 7.209, 4.125], [7.186, 4.282, 8.234], [4.384, 7.593, 2.624], [9.203, 1.935, 1.986], [6.492, 3.437, 0.144], [3.473, 0.081, 8.278], [3.566, 1.262, 5.218], [5.922, 1.463, 8.779], [1.148, 4.022, 10.209], [4.44, 5.438, 8.393], [0.91, 6.72, 9.923], [6.069, 10.411, 6.551], [9.147, 1.624, 9.916], [9.812, 7.347, 4.383], [7.869, 2.213, 4.653], [0.759, 10.315, 2.781], [7.0, 6.874, 1.135], [5.731, 9.508, 0.88], [1.228, 1.332, 0.044], [7.938, 4.885, 5.138], [3.969, 5.965, 0.267], [0.682, 1.489, 8.333], [5.524, 3.105, 5.912], [3.713, 3.307, 10.619], [8.872, 7.38, 9.746], [8.509, 0.957, 6.951], [6.543, 7.582, 6.98], [6.111, 9.839, 3.983], [9.912, 3.321, 7.092], [2.011, 7.159, 4.075], [9.063, 8.708, 6.843], [0.64, 9.473, 9.102], [3.077, 4.067, 4.547]], "Zn": [[8.383, 2.787, 0.46], [5.198, 10.712, 2.467], [4.959, 2.215, 0.807], [6.212, 5.39, 4.453], [4.912, 7.285, 8.014], [6.311, 8.398, 2.59], [7.378, 9.275, 7.6], [10.72, 0.324, 9.899], [2.606, 8.627, 2.966], [0.117, 4.879, 6.58], [2.108, 3.251, 0.975], [2.386, 6.96, 6.054], [7.802, 0.944, 8.755], [1.434, 3.369, 3.822], [8.375, 5.59, 9.03]]}}, "structure_relaxed_by_dft": {"cubic_cell_side_angstrom": 10.886, "positions_angstrom": {"In": [[2.611, 5.383, 9.477], [7.704, 3.262, 6.467], [10.414, 7.724, 8.301], [4.561, 2.619, 3.905], [5.347, 8.386, 5.356], [9.322, 3.278, 3.661], [7.457, 0.206, 5.086], [4.734, 1.193, 6.898], [7.914, 8.809, 0.064], [3.822, 4.442, 6.489], [4.203, 7.99, 0.498], [10.501, 9.088, 5.289], [10.758, 5.373, 0.493], [2.598, 1.736, 9.356], [5.127, 10.425, 9.664], [0.329, 6.108, 3.395], [5.795, 5.196, 0.978], [8.582, 6.968, 2.593], [2.306, 0.193, 1.375], [10.509, 1.352, 6.422], [1.899, 0.552, 4.255], [9.634, 10.767, 2.32], [3.499, 5.749, 3.28], [8.319, 6.784, 5.922], [10.395, 3.113, 9.089], [0.527, 8.5, 0.162], [5.417, 3.546, 9.084], [2.128, 9.574, 7.544]], "O": [[9.892, 9.964, 0.313], [9.611, 5.973, 7.438], [4.395, 8.475, 9.387], [4.558, 6.169, 5.257], [0.871, 8.009, 6.681], [0.029, 4.52, 4.655], [0.992, 10.59, 5.999], [2.535, 2.117, 2.56], [3.661, 2.848, 7.896], [3.381, 10.345, 3.088], [1.945, 5.328, 7.184], [1.616, 4.878, 2.119], [9.25, 4.391, 10.34], [5.252, 4.557, 2.888], [10.611, 7.186, 1.598], [8.23, 9.034, 2.122], [2.371, 8.924, 0.943], [9.423, 4.984, 2.338], [0.241, 1.924, 4.478], [3.937, 0.664, 0.061], [3.649, 8.346, 6.626], [5.627, 1.641, 2.46], [7.205, 9.969, 9.357], [9.304, 10.514, 4.398], [6.989, 7.179, 4.122], [7.157, 4.292, 8.207], [4.361, 7.576, 2.617], [9.214, 1.943, 1.996], [6.482, 3.428, 0.141], [3.462, 0.086, 8.261], [3.59, 1.261, 5.197], [5.903, 1.463, 8.77], [1.134, 4.013, 10.189], [4.432, 5.424, 8.38], [0.92, 6.712, 9.896], [6.049, 10.383, 6.549], [9.125, 1.628, 9.899], [9.798, 7.331, 4.376], [7.833, 2.208, 4.632], [0.764, 10.258, 2.811], [6.981, 6.864, 1.116], [5.718, 9.494, 0.86], [1.215, 1.337, 0.058], [7.963, 4.859, 5.11], [3.956, 5.948, 0.27], [0.68, 1.491, 8.314], [5.52, 3.122, 5.899], [3.701, 3.318, 10.58], [8.862, 7.374, 9.74], [8.483, 0.962, 6.937], [6.541, 7.551, 6.966], [6.091, 9.812, 3.982], [9.889, 3.309, 7.065], [2.008, 7.141, 4.075], [9.059, 8.693, 6.819], [0.635, 9.464, 9.083], [3.07, 4.055, 4.539]], "Zn": [[8.374, 2.789, 0.474], [5.196, 10.685, 2.454], [4.949, 2.209, 0.793], [6.216, 5.35, 4.448], [4.914, 7.268, 8.01], [6.283, 8.364, 2.584], [7.376, 9.254, 7.581], [10.689, 0.323, 9.875], [2.572, 8.623, 2.977], [0.122, 4.868, 6.564], [2.093, 3.24, 0.974], [2.381, 6.939, 6.049], [7.785, 0.93, 8.747], [1.433, 3.358, 3.818], [8.344, 5.594, 9.013]]}}, "run_times": ["melt and quench on the learned potential PET-MAD-S 1.6 (with VASP's single points, to correct its pressure), 6 runs (100 atoms): 2,200 to 4,338 s each on 16 vCPUs (AMD EPYC, Intel Xeon).", "r²SCAN+rVV10 relaxation in VASP, 6 runs (100 atoms): 982 to 3,265 s each on 16 vCPUs (AMD EPYC).", "r²SCAN response to a field in VASP, 4 runs (100 atoms): 1,736 to 3,561 s each on 16 vCPUs (AMD EPYC, Intel Xeon).", "r²SCAN+rVV10 force constants in VASP, 4 runs (100 atoms): 1,968 to 4,486 s each on 16 vCPUs (AMD EPYC, Intel Xeon).", "r²SCAN+rVV10 elastic constants in VASP, 6 runs (100 atoms): 2,785 to 10,595 s each on 16 vCPUs (AMD EPYC).", "HSE06 levels in VASP, 4 runs (100 atoms): 275 to 428 s each on 16 vCPUs (AMD EPYC, Intel Xeon).", "r²SCAN optical spectrum in VASP, 4 runs (100 atoms): 1,401 to 2,256 s each on 16 vCPUs (AMD EPYC)."]}